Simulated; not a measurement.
{"step": "RuCl4* → RuCl3* + Cl*", "covered_by": "Cl*, 6 in the cell, or 5.6 a nm²", "face": "RuAl(100)", "about": "Part of a network of reactions for the thermal atomic layer deposition of RuAl on itself. The slab was cut from the crystal at rev-vdW-DF2's lattice (a = 2.993 Å), and is 8.8 Å thick, with its lowest 57% of atoms held and Al outermost. In rev-vdW-DF2 it had the lowest surface energy of 8 endings of 5 low-index faces that aren't polar, each in its smallest cell, at chemical potentials midway between those of the film's equilibria with its two neighbouring solids. In rev-vdW-DF2's tests of this slab with Cl, CO and an adatom, a finer k-mesh than the energies' moved an energy of adsorption by up to 0.02 eV (0.9%), a wider cell (where the site was the same) by 0.02 eV (0.9%), and more held layers by 0.02 eV (1.2%), where the percentages are of those energies' mean size.", "method": "Plane-wave PAW DFT in our DFT code. rev-vdW-DF2 made the structures and vibrations, from starts that learned potentials proposed, and r²SCAN+rVV10, optB88-vdW and RPBE are single points on those structures. optB88-vdW is close kin to rev-vdW-DF2, so their agreement shows little. RPBE has no dispersion, so it binds large fragments too weakly, to the slab and to each other. A star marks what is adsorbed. Energies are electronic, with no zero-point energy unless they say so. PET-MAD ran with D3 dispersion. The slab is Al48Ru36, with its lowest 48 atoms held, in a cell of 1.07 nm² by 25 Å, with a dipole correction. Its k-mesh is 2×2 shifted for structures and 3×3 for energies, which are extrapolated from a Gaussian smearing of 0.2 eV. Each energy had a search for lower electronic states. rev-vdW-DF2's also tested for a magnet, and the other methods have spin only where it found one. In a bond or a structure the slab's atoms are marked (s) and the layer's (l), and z is from the slab's highest atom under the layer alone. Atoms count as bonded within 1.22 times the sum of their covalent radii plus 0.1 Å, and hollows of different stacking aren't told apart. Wavenumbers are with the slab held still, so by the reduced mass the stretch of a bond to one of its atoms is too low, by up to about half where that atom is much the lighter. The layer is held still too, so the stretch of a heavy atom's bond to one of its light atoms can be several times too low. The layer's copies are spectators, and whatever the equation names is added to them. Every structure has that same count, which stay whole on the slab but are arranged anew, and its energy is taken against the layer alone, as its own search arranged it, which needn't be the lowest way. What is added can squeeze the spectators into the rest of a small cell, which can cost more than on a wide face at this coverage. Only a metal atom that is added, bare or in a complex, may bond to spectators, and not if one of its ligands is their like. Any other bond to one counts as another species, and so as another step. Whether such a layer would form, or last at a process's temperature, isn't tested here. Each reactant and product is at its lowest found, in a cell of its own with the whole layer. But RuCl4* was sought by landing the free molecule, so a lower form may lie behind a barrier. A path may pass through such a form, and the values still count from the given one.", "the_layer_alone_in_rev-vdW-DF2": {"copies_by_their_bonds": {"Cl to 1 Al": 3, "Cl to 2 Al": 3}}, "search": "The learned potential PET-MAD began 18 scans and 40 guesses with the bonds half made, tried tops in 112 further arrangements of the spectators, and refined the lowest. DFT tried 3 of its lowest paths, and a lower one may exist. Moves between sites, of the spectators too, are taken to be faster than the step.", "known_errors": ["Against 15 barriers of small molecules on Ru, Rh, Ir and NiAl, derived from measurements (three are those of functionals that match molecular beams, one of them RPBE), the mean absolute error was 0.41 eV (46% of the mean size) in rev-vdW-DF2, 0.50 (55%) in r²SCAN+rVV10, 0.35 (39%) in optB88-vdW and 0.16 (18%) in RPBE. On average rev-vdW-DF2 put the 7 from the gas 0.56 eV (77%) too low, the 5 splittings on the surface 0.29 eV (31%) too low and the 3 recombinations 0.28 eV (22%) too high. In rev-vdW-DF2, 29 differences between them of over 0.2 eV (0.87 on average) were 58% off, and 86% had the right sign. So rev-vdW-DF2 missed our pass mark (0.2 eV and 25%, with differences under 50% off and 85% right in sign). RPBE met it. Trends between faces are barely tested. No measured case had a halogen, a precursor or a large ligand, or was on Mo or a silicide.", "In all 26 whole reactions that were checked against tabulated enthalpies (of metal halides, carbonyls and RuO₄), all four methods put the way from the gaseous precursor to the film too far uphill, by a mean 1.6 to 1.9 eV a molecule (47% to 57% of the mean size). Their spread doesn't show this error, and how it's shared among the steps is unknown.", "That check is of clean faces. Among spectators only two values were checked, water's binding among O on Ru and CO's barrier to burning among O on Rh (with 0.44 of a layer, against the measured 0.5), and the mean absolute error was 0.18 eV (20% of the mean size) in rev-vdW-DF2, 0.33 (37%) in r²SCAN+rVV10, 0.18 (21%) in optB88-vdW and 0.27 (30%) in RPBE. These are too few for a pass.", "A lower arrangement may exist. A fragment that is no step's reactant has seldom had such a start.", "Of 161 random states and tops on covered faces, a search twice as long from another seed found one lower by over 0.1 eV for 29 (18%), by 1.12 eV at most, and only a higher one for 25. It found one for 1 of the 2 that had none.", "In 14 random cases with no spin in the narrower cells, VASP's r²SCAN+rVV10 gave the saddles' heights over their two ends within 0.008 eV of this program's on average (1.0% of their mean size), and 0.04 eV at worst."], "outcome": "The top is a saddle that was converged on DFT's forces, with a negative curvature along its mode. DFT relaxations from its two sides gave the structures before and after it. Those could stop at 0.05 eV/Å, so either may be a shelf and no true minimum.", "top_above_the_reactants_eV": {"covered": {"rev-vdW-DF2": 0.91, "r²SCAN+rVV10": 1.01, "optB88-vdW": 0.84, "RPBE": 0.58, "range": "0.43 eV, 51% of their mean size (0.17 eV without RPBE)"}, "clean": {"rev-vdW-DF2": 0.53, "r²SCAN+rVV10": 0.57, "optB88-vdW": 0.47, "RPBE": 0.47}}, "top_above_the_free_molecule_eV": {"covered": {"rev-vdW-DF2": -4.0, "r²SCAN+rVV10": -4.17, "optB88-vdW": -4.12, "RPBE": -1.9, "range": "2.27 eV, 64% of their mean size (0.17 eV without RPBE)", "signs": "agree"}, "clean": {"rev-vdW-DF2": -6.31, "r²SCAN+rVV10": -6.47, "optB88-vdW": -6.47, "RPBE": -5.03}}, "rise_of_the_top_from_the_clean_face_eV": {"rev-vdW-DF2": 2.31, "r²SCAN+rVV10": 2.3, "optB88-vdW": 2.35, "RPBE": 3.13, "range": "0.83 eV, 33% of their mean size (0.05 eV without RPBE)", "signs": "agree"}, "entrance": "PET-MAD pressed the molecule through the layer onto the slab and lifted it off in several ways, and DFT relaxed only the highest point of the lowest one or two, with the height of its centre held and springs that keep its bonds from stretching far, which can raise it. A point whose layer then moved by over 0.8 Å is passed over, so the easiest way in may be lower. It lay 3.7 Å from the slab, and at -0.22 eV against the free molecule in rev-vdW-DF2. So no clear barrier over the gas was seen, but the potential may hide one further in.", "rates": {"about": "By transition-state theory, at kT/h over the highest in free energy of the top and the two sides, with no tunnelling, diffusion or count of equivalent paths. Where two fragments meet, a constant is per site, and is to be multiplied by both coverages. The adsorbate's atoms vibrate harmonically on a rigid slab, with imaginary modes and those under 50 cm⁻¹ raised to that, which understates the entropy of what is loosely bound. They leave out the layer's own vibrations and the entropy of its arrangements. The products apart have no energy here, so no rise to them is counted.", "°C": [200, 300, 400], "forward": {"rev-vdW-DF2_zero_point_change_to_the_top_eV": -0.02, "rev-vdW-DF2_prefactor_over_the_top_at_300_°C_per_s": "2.2e+13", "log10_rate_constant_per_s": {"rev-vdW-DF2": [3.8, 5.5, 6.7], "r²SCAN+rVV10": [2.8, 4.7, 6.0], "optB88-vdW": [4.6, 6.2, 7.3], "RPBE": [7.3, 8.4, 9.2], "range": [4.5, 3.7, 3.2], "range_without_RPBE": [1.8, 1.5, 1.3]}}, "from_the_gas": {"about": "Of an ideal gas that is trapped at every collision, and then either leaves or takes this step, on 15 sites a nm². It assumes a free way to where the path begins, which may be a ready hole in the layer, so the real chance may be orders of magnitude lower.", "collisions_per_site_and_s_at_10_Pa": [5200.0, 4700.0, 4300.0], "log10_chance_per_collision_if_the_way_in_is_free": {"rev-vdW-DF2": [0.0, 0.0, 0.0], "r²SCAN+rVV10": [0.0, 0.0, 0.0], "optB88-vdW": [0.0, 0.0, 0.0], "RPBE": [0.0, 0.0, 0.0], "range": [0.0, 0.0, 0.0], "range_without_RPBE": [0.0, 0.0, 0.0]}}}, "in_rev-vdW-DF2": {"apart": {"RuCl4*": "Ru to 4 Al; Cl to 1 Al (×4)", "Cl*": "Cl to 1 Al"}, "along_the_path": {"before": {"eV_against_the_top_on_the_structures_mesh": -0.27, "parting_Ru1–Cl2_Å": 2.45, "bonded": "Ru to 3 Al; Cl to 1 Al (×3)"}, "top": {"eV_against_the_top_on_the_structures_mesh": 0.0, "parting_Ru1–Cl2_Å": 3.31, "bonded": "Ru to 4 Al and 1 Ru; Cl to 1 Al (×3)"}, "after": {"eV_against_the_top_on_the_structures_mesh": -0.14, "parting_Ru1–Cl2_Å": 3.63, "bonded": "Ru to 4 Al and 1 Ru; Cl to 2 Al; Cl to 1 Al (×2)"}}, "at_the_top": {"bonds_to_the_slab_Å": {"Ru1–Al(s)": [2.46, 2.7, 2.88, 3.01], "Ru1–Ru(s)": [3.14], "Cl2–Al(s)": [2.22], "Cl4–Al(s)": [2.2], "Cl5–Al(s)": [2.22]}, "own_bonds_Å": {"Ru1–Cl3": 2.27, "Ru1–Cl4": 2.35, "Ru1–Cl5": 2.38}, "bader_charge_e": -2.52, "bader_charges_e": {"Ru1": -0.09, "Cl2": -0.77, "Cl3": -0.36, "Cl4": -0.64, "Cl5": -0.66}, "work_function_eV": {"the_layer_alone": 5.76, "with_it": 6.34}, "moment_of_the_cell_μB": 1.14, "wavenumbers_cm-1": "51i 53 71 81 87 103 119 150 158 254 275 279 302 339 352", "to_the_nearest_spectators_Å": ["Cl4–Cl(l) 3.14", "Cl4–Cl(l) 3.24", "Cl3–Cl(l) 3.50"], "structure_Å": "Ru1 0.00 0.00 1.66; Cl2 -0.05 -3.30 1.96; Cl3 -0.19 0.91 3.73; Cl4 -2.26 -0.53 2.04; Cl5 2.32 0.32 2.09; Ru(s) -0.02 -0.37 -1.45; Al(s) -2.11 -0.76 -0.14; Al(s) -0.40 1.76 -0.01; Al(s) 2.04 0.10 -0.10; Al(s) 0.35 -2.45 -0.05; Cl(l) -5.35 -0.07 1.78; Cl(l) -3.82 -3.37 2.08; Cl(l) 0.88 3.73 1.97"}}, "notes": ["Each method takes the free molecule at its own lowest spin, with 0 unpaired electrons in rev-vdW-DF2, but 4 in r²SCAN+rVV10. On the surface they all began from rev-vdW-DF2's spin, so one that favours another may bind it too weakly, by up to several tenths of an eV."], "run_times": ["a search for a fragment's layers with the learned potential PET-MAD (104 atoms): 2,814 s on 16 vCPUs (AMD EPYC).", "anneals by molecular dynamics, and relaxations with a learned potential, and not DFT (90 atoms): 114 s on one shared H100.", "relaxations with a learned potential, and not DFT (90 atoms): 2 s on one shared H100.", "rev-vdW-DF2 relaxation of a slab in our DFT code, 5 runs (90 atoms): 58 to 133 s each on 16 vCPUs (AMD EPYC, Intel Xeon).", "rev-vdW-DF2 single point on a slab in our DFT code, with a search for lower electronic states, 3 runs (90 to 95 atoms): 25 to 647 s each on 16 vCPUs (AMD EPYC, Intel Xeon).", "a search for a fragment's poses with the learned potential PET-MAD (89 atoms): 289 s on 16 vCPUs (AMD EPYC).", "a search for a step's saddles with the learned potential PET-MAD, 2 runs (89 to 95 atoms): 958 to 1,732 s each on 16 vCPUs (AMD EPYC, Intel Xeon).", "a search for a fragment's poses among spectators with the learned potential PET-MAD (95 atoms): 754 s on 16 vCPUs (AMD EPYC).", "rev-vdW-DF2 search for a saddle and its ends in our DFT code, with the learned potential PET-MAD choosing the steps (95 atoms): 1,514 s on 16 vCPUs (AMD EPYC).", "r²SCAN+rVV10 single point on a slab in our DFT code, with a search for lower electronic states, 2 runs (90 to 95 atoms): 163 to 296 s each on 16 vCPUs (AMD EPYC).", "optB88-vdW single point on a slab in our DFT code, with a search for lower electronic states, 2 runs (90 to 95 atoms): 56 to 634 s each on 16 vCPUs (AMD EPYC, Intel Xeon).", "RPBE single point on a slab in our DFT code, with a search for lower electronic states, 2 runs (90 to 95 atoms): 41 to 229 s each on 16 vCPUs (AMD EPYC, Intel Xeon).", "rev-vdW-DF2 force constants of an adsorbate by finite differences in our DFT code (95 atoms): 836 s on 16 vCPUs (Intel Xeon)."]}